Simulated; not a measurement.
{"formula": "HfGeMoO6", "space_group": "P4_2nm", "property": "refractive index and optical absorption", "method": {"name": "r²SCAN+U by independent particles, moved to HSE06's gap, without excitons, local fields, phonons or spin–orbit coupling", "program": "dft", "known_error": "We have no test on magnets, and in our tests on 54 other crystals with direct gaps over 1.2 eV, it missed the refractive index measured below the gap by 3% on average."}, "notes": ["In a magnet one shift for all transitions is crude, and those within an ion's own shell, which colour many such crystals, are missing.", "The onsets share the error of HSE06's gap. In our one test on a magnet of a 4d or 5d metal HSE06's gap was about 2 eV wider than the measured one, and in 44 magnetic insulators of 3d metals it missed by 0.7 eV on average.", "The remaining notes are on the crystal's structure and ground state.", "The gap in r²SCAN+U may be too narrow, but a U on Mo or W can also open a gap in a crystal that is really a metal.", "r²SCAN+U can choose the wrong magnetic order, or give one to a crystal that really has none."], "caution": "Some of these results are doubtful; see the notes after them.", "structure": {"cell": {"a": 4.65, "c": 9.259}, "sites": [["Hf", "2a", 0, 0, 0], ["Ge", "2a", 0, 0, 0.3376], ["Mo", "2a", 0, 0, 0.6715], ["O", "4c", 0.1868, 0.1868, 0.4942], ["O", "4c", 0.1936, 0.1936, 0.1813], ["O", "4c", 0.2117, 0.2117, 0.8365]], "relaxed_in": "r²SCAN+U (U = 2.7 eV on Mo)", "starting_structure": "a calculated one from the Alexandria database"}, "values": {"refractive_index_at_long_wavelengths": 2.23, "electronic_permittivity": 4.97, "refractive_index_at_589_nm": 2.19, "refractive_index_at_589_nm_by_polarisation": {"across c": 2.22, "along c": 2.12}, "birefringence_at_long_wavelengths": 0.107, "birefringence_at_589_nm": 0.106, "abbe_number": null, "onset_of_direct_absorption_at_1_per_μm_eV": 1.91, "onset_above_band_gap_eV": 0.11, "onset_of_direct_absorption_at_10_per_μm_eV": 3.73, "direct_absorption_at_589_nm_per_μm": 1.6, "efficiency_of_an_ideal_solar_cell_0.5_μm_thick_by_direct_absorption_percent": 12.2}, "ground_state": {"method": "r²SCAN+U", "program": "dft", "energy_above_hull_meV_per_atom": 80, "magnetic_order": "antiferromagnetic"}, "notes_on_the_results": {"notes": ["Every transition is moved up by 0.28 eV, which makes the least direct gap 1.85 eV, as in HSE06. The band gap in HSE06 is 1.80 eV, and without phonons nothing is absorbed between the two.", "The transition across r²SCAN+U's least direct gap is forbidden or nearly so: its Kane energy 2|p|²/m is under 0.01 eV. No transition at that point up to 3.0 eV higher has a mean Kane energy of 1 eV.", "Up to 9 eV, the mean ε₂, smoothed by 0.1 eV, has peaks of 0.67 at 2.0 eV, 3.2 at 3.9 eV and 6.2 at 7.9 eV.", "Light of 589 nm lies above the direct gap, so the index there is the real part of a complex one, which we haven't tested and which can change fast with the wavelength. The mean index doesn't rise from 656 nm to 486, where it is 2.41 and 2.36, so it has no Abbe number.", "Sunlight (AM1.5G) offers 19.7 mA/cm² above the band gap of 1.80 eV, of which a film 500 nm thick on a mirror, with no reflection at its front, absorbs 9.0. With only the radiative loss of a perfect absorber with that gap, a film's efficiency would be 12.2%.", "HSE06 can hold up moments and open a false gap in a compound of a 4d or 5d metal that is really a metal, as many ruthenates and molybdates are."]}, "run_times": {"this_property": ["HSE06 single point with band energies, 2 runs (36 atoms, 32 k-points, bands at 6 k-points, spin-polarised): 1.8 to 2.0 min each on 32 vCPUs (AMD EPYC).", "PBEsol+U single point, 2 runs (36 atoms, 9 k-points, spin-polarised): 14 to 18 s each on 4 vCPUs (AMD EPYC).", "PBEsol+U search for the lowest filling of the orbitals (36 atoms, 9 k-points, spin-polarised, light settings): 1.8 min on 4 vCPUs (AMD EPYC).", "r²SCAN+U single point with independent-particle optics (36 atoms, 100 k-points, 50-point k-mesh for the optics, 313 bands, k·p interpolation between the k-points, spin-polarised): 2.5 min on 16 vCPUs (AMD EPYC).", "r²SCAN+U single point with independent-particle optics (36 atoms, 100 k-points, 1 k-point for the optics, 89 empty bands, spin-polarised): 73 s on 16 vCPUs (AMD EPYC).", "Together these used 3.2 vCPU-hours."]}}